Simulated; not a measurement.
{"film": "amorphous Nb₂O₅", "guest": "Al", "method": "Plane-wave PAW DFT in our DFT code, at Γ, in fixed periodic cells with one added atom of the guest. Many starts were proposed by a learned potential, and r²SCAN found every structure here, with a cutoff of 330 eV, coarse grids and a held total spin. Energies are single points at those structures, with a free spin and the program's search for lower electronic states, in r²SCAN, r²SCAN+rVV10 and PBEsol at 570 eV, and in HSE06 and DD-PBE0 at 510 eV. (The cutoffs are smooth, and the program's warnings quote their upper ends, 10% higher.) Another method may prefer another site, spin or path than r²SCAN's. DD-PBE0 is PBE0 with 1/ε∞ of exact exchange, here 0.21. A full shell with a wide gap was tested for a magnetic state only in r²SCAN. There is no spin–orbit coupling, and no thermal or zero-point term. A cell's highest filled and lowest empty Kohn–Sham levels are given where they lie at the guest, shifted for its images, which can put them outside the gap.", "cells": "The film is modelled by 6 periodic cells, with no surface, which were chosen from 8 for a low energy and a wide gap. First the learned potential PET-MAD-S 1.6 quenched them from the melt at a median rate of about 60 K/ps, with springs to keep hot anions from pairing. r²SCAN, in an earlier build of our DFT code, then aged each by keeping whichever of over 100 local disturbances lowered it, and r²SCAN+rVV10 relaxed it to zero stress. This record uses 2 of them.", "check_against_measurements": "We found no measured energy of solution or charge level to check these against. Ten ions' bonds in silica, two silicate glasses and As₂Se₃ were a mean of 3.7% from those in X-ray absorption, and mostly too long, which missed our mark of 3%. The measured ions have compensating charges nearby, which these lack, and six are in a glass of another composition.", "known_errors": "Cells scatter by a median 0.14 eV, and in 10 trials another seed's first search moved the stablest energy by a mean of 0.15 eV (each about 6% of a typical one), and at worst by 0.65 eV. In cells four times as large, 9 energies at charge +1 moved by a mean of 0.02 eV (about 1%), 16 at +2 by 0.10 eV (2%), and 10 at higher charges by 0.25 eV (5%), and at worst by 0.53 eV. About a tenth of charged sites have a potential that is centred away from the guest, and can be further off. VASP's r²SCAN, at the same structures, differed from 21 energies of solution by a mean of 0.04 eV (1.5%). A search twice as hard found a site over 0.1 eV lower for 16 of 81 charges, and ended that much higher for 3. Real films have rarer and deeper sites, and other defects, than a few small cells do, and their density may differ.", "film_alone": {"atoms_in_a_cell": {"Nb": 30, "O": 75}, "density_g_per_cm3": 4.68, "r²SCAN_permittivity_at_Γ_as_a_median_of_three_cells": {"static": 28.26, "optical": 4.8}, "gap_at_Γ_eV": {"r²SCAN": 3.12, "r²SCAN+rVV10": 3.12, "PBEsol": 2.72, "HSE06": 4.12, "DD-PBE0": 4.53}}, "definitions": "An energy of solution is that of moving one atom from its own crystal (fcc Al, relaxed in each semilocal method on a dense mesh), or from the vacuum, to the lowest site found in a cell. Any electrons go to or from the middle of that method's gap. A real contact sets another Fermi level, and each eV higher adds the charge × 1 eV, so a negative energy needn't mean that the metal dissolves. A charge is the whole cell's, and needn't be the guest's oxidation state. Its images are corrected by Kumagai and Oba's scheme. Charges from 0 to +3 were tried. A learned potential relaxed over 100 starts in a cell, in its voids and its bonds, and at each charge r²SCAN relaxed the lowest few and some others. In cell 1 r²SCAN also started from low sites found there for Au, Fe and Mo. In cell 2 r²SCAN also started from low sites found there for Fe, Mo and Co. The guest replaces no atom, so a slow reaction with the film could end lower. A charge has values only if r²SCAN leaves no loose electron, hole or spin in the film in at least half of the cells, though the film's own bonds may take up or give a pair of electrons. A level under 0 or over the gap lies in a band. Two of the film's atoms count as bonded up to 0.33 Å over their covalent radii's sum, unless both are Si, Ge, B or P and they share two or more N, O or C neighbours. A bond is listed as broken or made only if their distance also changes by over 0.5 Å, and a metal's contacts with metals, Si or Ge aren't listed.", "stablest_charge_at_mid-gap": {"r²SCAN": "+3", "r²SCAN+rVV10": "+3", "PBEsol": "+3", "HSE06": "+3", "DD-PBE0": "+3"}, "its_mean_energy_of_solution_eV": {"from_its_crystal": {"r²SCAN": -6.81, "r²SCAN+rVV10": -6.89, "PBEsol": -6.3}, "from_the_free_atom": {"r²SCAN": -10.39, "r²SCAN+rVV10": -10.63, "PBEsol": -10.11, "HSE06": -10.84, "DD-PBE0": -10.61}}, "references'_moments_μB": {"the_free_atom": 1.0}, "methods_agree_on": {"the_sign_from_its_crystal": true, "the_sign_from_the_free_atom": true}, "by_charge": {"+3": {"mean_from_its_crystal_eV": {"r²SCAN": -6.81, "r²SCAN+rVV10": -6.89, "PBEsol": -6.3}, "mean_from_the_free_atom_eV": {"r²SCAN": -10.39, "r²SCAN+rVV10": -10.63, "PBEsol": -10.11, "HSE06": -10.84, "DD-PBE0": -10.61}, "r²SCAN_lowest_sites": {"cell 1": {"from_its_crystal_eV": -6.75, "charge_correction_in_that_eV": 0.34, "film's_bonds_changed": {"broken": {"Nb–O": 2}, "made": {"Nb–O": 1}}, "neighbours_Å": "O 1.76, O 1.83, O 1.85, O 1.88, O 1.88, O 2.44", "guest's_Bader_charge_e": 2.6, "cell's_moment_μB": 0, "atoms_within_3.6_Å_of_the_guest_xyz": "O -1.48 0.92 -0.19; O 0.99 0.44 -1.48; O -0.72 -1.67 -0.35; O 0.67 1.50 0.91; O 1.41 -1.00 0.73; O -0.94 -0.77 2.12; Nb 0.06 -2.32 1.52; Nb -1.03 2.71 0.67; Nb 2.34 0.91 1.78; Nb 2.86 -0.78 -1.07; Nb 0.31 1.59 -2.78; O -0.35 3.05 -1.32; O -1.34 1.73 2.59; O -3.23 -0.89 -0.54; O 3.36 0.56 0.24; O 1.76 -1.92 -2.21; Nb -2.33 -2.37 -1.18"}, "cell 2": {"from_its_crystal_eV": -6.86, "charge_correction_in_that_eV": 0.35, "film's_bonds_changed": {"broken": {"Nb–O": 3}, "made": {"Nb–O": 5}}, "neighbours_Å": "O 1.78, O 1.80, O 1.80, O 1.90, O 1.92", "guest's_Bader_charge_e": 2.59, "cell's_moment_μB": 0, "atoms_within_3.6_Å_of_the_guest_xyz": "O 0.52 1.24 1.16; O -0.06 0.05 -1.80; O -0.12 -1.66 0.71; O -1.89 -0.18 -0.07; O 1.87 -0.39 -0.17; Nb -2.04 -0.06 -1.98; O -1.31 -0.37 2.63; Nb 2.62 0.50 1.34; Nb 1.81 -0.97 -2.17; Nb -1.96 -1.90 1.35; O 0.92 -2.57 -1.52; Nb -0.30 1.31 2.99; O -1.74 2.29 1.78; Nb 0.59 -3.50 0.09; O 1.56 0.34 3.17; O 2.47 0.85 -2.43"}}}}, "charges_with_no_value": {"0": "In r²SCAN an electron lies in the film, away from the guest, in most or all of the cells.", "+1": "In r²SCAN an electron lies in the film, away from the guest, in most or all of the cells.", "+2": "In r²SCAN an electron lies in the film, away from the guest, in most or all of the cells."}, "doubts": ["Some of these results are doubtful; see the notes after them."], "notes_on_the_results": {"doubts": ["At charge +3 in cell 2, the film ends 0.32 eV lower in r²SCAN once the guest is taken out again, and that gain isn't counted."]}, "run_times": ["the guest's starting places, by geometry alone, 2 runs: 5 s each on 4 vCPUs (AMD EPYC).", "relaxations with a learned potential, and not DFT, 16 runs (106 atoms): 7 to 19 s each on one shared H100.", "relaxations at each charge, in r²SCAN at the searches' cutoff, in our DFT code, 2 runs (106 atoms): 1,057 to 2,340 s each on 8 vCPUs (Intel Xeon).", "relaxations at each charge, in r²SCAN at the searches' cutoff, in our DFT code, 3 runs (106 atoms): 4 to 675 s each on 4 vCPUs (AMD EPYC, AMD EPYC 9755).", "single points in r²SCAN, then r²SCAN+rVV10, then PBEsol, with the search for lower states, in our DFT code, 4 runs (105 to 106 atoms): 90 to 199 s each on 8 vCPUs (AMD EPYC, AMD EPYC 9755, Intel Xeon).", "single points in HSE06, then DD-PBE0, with the search for lower states, in our DFT code, 3 runs (105 to 106 atoms): 14 to 24 s each on one H200.", "relaxations of the film with the guest taken out, in r²SCAN at the searches' cutoff, in our DFT code, 3 runs (105 atoms): 136 to 223 s each on 4 vCPUs (AMD EPYC, AMD EPYC 9755).", "single points in r²SCAN, with the search for lower states, in our DFT code, 2 runs (105 atoms): 92 to 170 s each on 8 vCPUs (AMD EPYC 9755).", "single points in HSE06, then DD-PBE0, with the search for lower states, in our DFT code (106 atoms): 15 s on one H100.", "the free atom in r²SCAN, in our DFT code (1 atoms): 227 s on 8 vCPUs (AMD EPYC).", "the free atom in r²SCAN+rVV10, in our DFT code (1 atoms): 298 s on 8 vCPUs (AMD EPYC).", "the free atom in PBEsol, in our DFT code (1 atoms): 52 s on 8 vCPUs (AMD EPYC).", "the free atom in HSE06, in our DFT code (1 atoms): 107 s on 8 vCPUs (AMD EPYC).", "the free atom in DD-PBE0, in our DFT code (1 atoms): 113 s on 8 vCPUs (AMD EPYC).", "the guest's own crystal, relaxed in r²SCAN, in our DFT code (1 atoms): 9 s on 8 vCPUs (AMD EPYC).", "the guest's own crystal, relaxed in r²SCAN+rVV10, in our DFT code (1 atoms): 8 s on 8 vCPUs (AMD EPYC).", "the guest's own crystal, relaxed in PBEsol, in our DFT code (1 atoms): 6 s on 8 vCPUs (AMD EPYC)."]}